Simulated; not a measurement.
{"formula": "Ca2O(SO4)", "space_group": "C2/m", "property": "band gap", "method": {"name": "HSE06, without phonons or spin–orbit coupling, but for the values that name the coupling", "program": "dft", "known_error": "In our tests on crystals other than halides to which it gave 4 to 6 eV, HSE06 missed 14 measured band gaps by 0.4 eV on average, nearly always too narrow, and 28 edges of absorption by as much, either way."}, "notes": ["Coordinates of k are in the reciprocal axes of the conventional cell."], "structure": {"cell": {"a": 12.158, "b": 5.533, "c": 6.926, "beta": 110.62}, "sites": [["Ca", "4i", 0.0076, 0, 0.7697], ["Ca", "4i", 0.3537, 0, 0.8845], ["S", "4i", 0.3147, 0, 0.3562], ["O", "4g", 0, 0.2495, 0], ["O", "4i", 0.1957, 0, 0.3654], ["O", "4i", 0.4019, 0, 0.5664], ["O", "8j", 0.1712, 0.2818, 0.7617]], "relaxed_in": "r²SCAN", "starting_structure": "a calculated one from the Open Quantum Materials Database"}, "values": {"band_gap_eV": 4.98, "gap_type": "indirect", "valence_top_at": "zone-boundary point k = (1, 0, −0.5)", "conduction_bottom_at": "Γ", "least_direct_gap_eV": 5.03, "least_direct_gap_at": "Γ", "band_gap_with_spin_orbit_eV": 4.98}, "ground_state": {"method": "r²SCAN", "program": "dft", "energy_above_hull_meV_per_atom": 99, "band_gap_eV": 4.02, "magnetic_order": "none"}, "notes_on_the_results": {"notes": ["Spin–orbit coupling doesn't change the gap in r²SCAN on this structure, and so is taken not to change HSE06's."]}, "run_times": {"this_property": ["HSE06 single point with band energies (16 atoms, 30 k-points, bands at 2 k-points): 12 s on 16 vCPUs (AMD EPYC).", "r²SCAN+SOC single point with band energies (16 atoms, 48 k-points, with a search for the band edges over many further k-points): 12 s on 16 vCPUs (AMD EPYC).", "Together these used 6.4 vCPU-minutes.", "Of these, the runs added for a study of the band edges with spin–orbit coupling (methods run: r²SCAN+SOC) used 3.2 vCPU-minutes.", "A calculation may also rest on runs that weren't added for it."]}}